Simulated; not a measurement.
{"formula": "BaAl2Ge2O8", "space_group": "C2/c", "property": "refractive index and optical absorption", "method": {"name": "r²SCAN by independent particles, moved to HSE06's gap, without excitons, local fields, phonons or spin–orbit coupling", "program": "dft", "known_error": "In our tests on 54 crystals with direct gaps over 1.2 eV, it missed the refractive index measured below the gap by 3% on average, while Abbe numbers were about a quarter too high, and absorption near the edge was often only half the measured."}, "notes": ["The remaining notes are on the crystal's structure and ground state.", "A real form can lie above another if it is made at high pressure or temperature. DFT can also misrank two forms, as r²SCAN puts rutile above anatase, and hcp Co above bcc.", "The gap in r²SCAN is typically 20 to 30% too narrow, by our tests."], "structure": {"cell": {"a": 13.64, "b": 13.405, "c": 8.829, "beta": 100.95}, "sites": [["Ba", "8f", 0.1843, 0.2497, 0.2112], ["Al", "8f", 0.0769, 0.1308, 0.5255], ["Al", "8f", 0.1367, 0.4305, 0.8914], ["Ge", "8f", 0.0769, 0.3677, 0.5228], ["Ge", "8f", 0.1389, 0.0693, 0.8946], ["O", "8f", 0.0518, 0.3742, 0.9916], ["O", "8f", 0.0524, 0.1238, 0.9919], ["O", "8f", 0.1053, 0.2489, 0.4606], ["O", "8f", 0.1226, 0.4408, 0.3889], ["O", "8f", 0.1267, 0.059, 0.3921], ["O", "8f", 0.142, 0.1192, 0.7142], ["O", "8f", 0.1425, 0.3809, 0.7107], ["O", "8f", 0.249, 0.3826, 0.9987]], "relaxed_in": "r²SCAN", "starting_structure": "a measured one from the Crystallography Open Database"}, "values": {"refractive_index_at_long_wavelengths": 1.62, "electronic_permittivity": 2.61, "refractive_index_at_589_nm": 1.63, "refractive_index_at_589_nm_by_polarisation": {"at 37° from a": 1.62, "along b": 1.63, "at 26° from c": 1.64}, "birefringence_at_long_wavelengths": 0.022, "birefringence_at_589_nm": 0.022, "abbe_number": 59, "onset_of_direct_absorption_at_1_per_μm_eV": 6.42, "onset_above_band_gap_eV": 0.49, "onset_of_direct_absorption_at_10_per_μm_eV": 7.04, "direct_absorption_at_589_nm_per_μm": 0, "efficiency_of_an_ideal_solar_cell_0.5_μm_thick_by_direct_absorption_percent": 0.0}, "ground_state": {"method": "r²SCAN", "program": "dft", "energy_above_hull_meV_per_atom": 8, "magnetic_order": "none"}, "notes_on_the_results": {"notes": ["Every transition is moved up by 1.16 eV, which makes the least direct gap 5.93 eV, as in HSE06. That is also its band gap.", "The transition across r²SCAN's least direct gap, at Γ, is forbidden or nearly so: its Kane energy 2|p|²/m is under 0.01 eV. The first transition at that point whose mean Kane energy is 1 eV or more lies 0.46 eV higher.", "Direct absorption that is under 1 per μm, but can still matter in a thick piece, begins at the least direct gap of 5.93 eV.", "Some polarisation reaches 1 per μm at 6.34 eV, and at 6.68 eV all of them do, a spread of 0.34 eV. The first polarisation lies at 39° from a and the last at 14° from c, 76° apart.", "Up to 13 eV, the mean ε₂, smoothed, has a peak of 2.4 at 9.2 eV.", "The onsets share the error of HSE06's gap. In our tests on crystals other than halides to which it gave 4 to 6 eV, HSE06 missed 14 measured band gaps by 0.4 eV on average, nearly always too narrow, and 28 edges of absorption by as much, either way.", "The remaining notes are on the crystal's structure and ground state.", "The crystal lies 8 meV per atom above another structure of this formula, one built by analogy with a form of BaAl₂Si₂O₈, in space group P2_1/c."]}, "run_times": {"this_property": ["HSE06 single point with band energies (52 atoms, 8 k-points, bands at 2 k-points): 48 s on 32 vCPUs (AMD EPYC).", "r²SCAN single point with independent-particle optics, 2 runs (52 atoms, 24 k-points): 25 s (1 k-point for the optics, 122 empty bands) and 13 min (184 empty bands) on 16 vCPUs (AMD EPYC).", "Together these used 4.0 vCPU-hours."]}}